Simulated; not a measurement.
{"formula": "LuMoO4Cl", "space_group": "P-1", "property": "elastic stiffness", "method": {"name": "r²SCAN, from the stresses under strains of about 1% with the atoms relaxed, at 0 K", "program": "dft", "known_error": "In our tests of r²SCAN on semiconductors and insulators without moments, the bulk modulus was typically 6% from the measured one (167 crystals), and the shear modulus 4%, mostly too high (57)."}, "notes": ["The constants are the independent ones, in Voigt's notation, with x along a and y in the plane of a and b.", "The first three moduli are a polycrystal's, as Hill's means of Reuss's and Voigt's bounds, and they give the sound speeds and the Debye temperature. The hydrostatic bulk modulus is a single crystal's, in the limit of zero pressure. The minimum conductivity is Cahill's estimate of what vibrations alone would carry in the same solid fully disordered, at high temperature, and isn't the crystal's.", "An elastically stable crystal can still have unstable vibrations.", "The remaining notes are on the crystal's structure and ground state.", "In a wide-gap oxide of Ti, V, Nb, Ta, Mo or W, the gap in r²SCAN is typically 0 to 15% below the measured edge of absorption, by our tests."], "caution": "Some of these results are doubtful; see the notes after them.", "values": {"bulk_modulus_GPa": 74.4, "shear_modulus_GPa": 28.5, "young_modulus_GPa": 75.9, "poisson_ratio": 0.33, "elastically_stable": true, "elastic_constants_GPa": {"C11": 108, "C12": 76.6, "C13": 43.4, "C22": 140, "C23": 47.3, "C33": 112, "C44": 31.1, "C55": 23.2, "C66": 46.2, "C14": -3.7, "C15": -9.1, "C16": 13.8, "C24": -2.4, "C25": 3.4, "C26": -17.1, "C34": -4.8, "C35": 1.9, "C36": 12.9, "C45": 7.4, "C46": 1.8, "C56": -9.2}, "density_g_per_cm3": 5.26, "hydrostatic_bulk_modulus_GPa": 71.7, "bulk_modulus_bounds_GPa": [71.7, 77.1], "shear_modulus_bounds_GPa": [24.2, 32.9], "universal_anisotropy_index": 1.9, "bulk_over_shear_modulus": 2.61, "young_moduli_along_x_y_z_GPa": [51.0, 63.7, 84.3], "linear_compressibilities_along_x_y_z_per_TPa": [6.37, 1.09, 6.49], "longitudinal_sound_speed_km_per_s": 4.63, "transverse_sound_speed_km_per_s": 2.33, "mean_sound_speed_km_per_s": 2.61, "debye_temperature_K": 304, "minimum_lattice_thermal_conductivity_W_per_m_K": 0.79}, "structure": {"cell": {"a": 5.879, "b": 6.468, "c": 6.848, "alpha": 73.78, "beta": 77.56, "gamma": 70.9}, "sites": [["Lu", "2i", 0.2414, 0.2, 0.3693], ["Mo", "2i", 0.3799, 0.3554, 0.7667], ["O", "2i", 0.0941, 0.5207, 0.6954], ["O", "2i", 0.3537, 0.2483, 0.0318], ["O", "2i", 0.4206, 0.4774, 0.3011], ["O", "2i", 0.4789, 0.1325, 0.6281], ["Cl", "2i", 0.007, 0.0282, 0.7297]], "relaxed_in": "r²SCAN", "starting_structure": "a calculated one from the Materials Project"}, "ground_state": {"method": "r²SCAN", "program": "dft", "energy_above_hull_meV_per_atom": 0, "magnetic_order": "none"}, "notes_on_the_results": {"notes": ["The crystal is so anisotropic that its polycrystal's shear modulus, and what follows from that, is only a rough guide."]}, "run_times": {"this_property": ["r²SCAN relaxation in a fixed cell for the elastic constants, 13 runs (14 atoms, 80 k-points): from 15 s (4 steps) to 35 s (6 steps) on 16 vCPUs (AMD EPYC), summing to 5.1 min."]}}